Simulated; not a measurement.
{"material": "amorphous La₂Ti₂O₇ on GaN", "family": "amorphous insulators on GaN and silicon carbide", "design": {"channel": "GaN", "host": "Ti", "guest": "La", "share": 0.5, "nitrogen": 0}, "what": "one periodic stack of amorphous La₂Ti₂O₇ and GaN(0001), with two interfaces", "formula": "Ga120La18Ti18H18N120O72", "method": "Quenched from the melt with the learned potential PET-MAD, and partly relaxed in r²SCAN with the channel's inner planes held. The barriers use this stack's line-up, HSE06 edges for the channel, and dielectric-dependent PBE0 edges for the vibrating glass. The channel is two mirrored halves, whose backs are capped with hydrogen and face each other across a gap.", "check_against_measurements": {"summary": "Barriers for holes were compared with 18 photoemission values from three groups, mostly of simple oxides on GaN. A change of insulator within one group's values was 0.63 eV off, against 1.03 eV for predicting no change, but among the metal oxides alone it was hardly better than predicting no change. Barriers for electrons failed the same check (1.6 eV off, no better than no change), and oxynitrides, the interface's own dipole and the other properties are unchecked.", "properties": {"barrier for holes": {"bar": "missed, with an error in a change of 0.63 eV, where 0.5 was allowed and predicting no change gives 1.03", "least_change_taken_as_resolved": "0.65 eV"}}, "failed": {"barrier for electrons": "an error in a change of 1.63 eV, against a bar of 0.50 and 1.60 for predicting no change"}}, "known_limit": "Against 12 measured cases on GaN and SiC, ten of this method's conduction edges were within about 0.8 eV, as often high as low. MgO's was about 3 eV too low, and that of an oxide of Al and Ti 1.5 eV too high. So a change in the barrier for electrons between insulators was no better than predicting none.", "caveats": ["By our own rule, a cell is partly crystallised if its cations' strongest Bragg peak is over half a perfect crystal's. Glassy ones have 0.15 to 0.4 of it, and some lie between.", "The hybrid's gaps of these glasses can miss those of real films by about 2 eV either way. Silica's is 9.9 eV against a measured 8.9 (Afanas'ev and Stesmans, 2000), and MgO's barriers on GaN are 2.3 eV for holes and 0.1 for electrons, against a measured 1.2 and 2.8 (Supardan and colleagues, 2019)."], "against_photoemission": "This very pair wasn't compared. In the check's La₂O₃ on GaN, the barrier for holes is 0.97 eV below one group's measured value. In the check's TiO₂ on GaN, the insulator's conduction edge over the channel's valence edge is 0.53 eV above one group's measured value, and the barrier for holes is 0.34 eV above one group's measured value. This design may miss by another amount.", "quench_ps": 13.8, "partly_crystallised": false, "strongest_bragg_peak_of_the_cations": 0.329, "barriers_ev": {"electrons": 1.206, "holes": 0.728}, "r2scan_gap_at_one_k_point_ev": 2.364, "largest_force_left_ev_angstrom": 0.114, "structure_from_learned_potential": {"lattice_angstrom": [[9.567, 5.524, 0.0], [-9.567, 5.524, 0.0], [0.0, 0.0, 45.495]], "sites_fractional": [["Ga", 0.0053, 0.5049, 0.6175], ["Ga", 0.1616, 0.8369, 0.6138], ["Ga", 0.9999, 0.9999, 0.6175], ["Ga", 0.1631, 0.3274, 0.6187], ["Ga", 0.3326, 0.6587, 0.611], ["Ga", 0.3364, 0.1664, 0.6182], ["Ga", 0.5014, 0.4975, 0.6158], ["Ga", 0.6694, 0.8333, 0.6132], ["Ga", 0.4808, 0.9771, 0.6155], ["Ga", 0.6694, 0.3336, 0.6158], ["Ga", 0.8366, 0.6643, 0.6162], ["Ga", 0.8296, 0.1661, 0.6205], ["N", 0.1697, 0.671, 0.6015], ["N", 0.3295, 0.0002, 0.6014], ["N", 0.1672, 0.1637, 0.6036], ["N", 0.3307, 0.4894, 0.6019], ["N", 0.4999, 0.8262, 0.5999], ["N", 0.5013, 0.3329, 0.6026], ["N", 0.6688, 0.6641, 0.6022], ["N", 0.8358, 0.0039, 0.6036], ["N", 0.6564, 0.1549, 0.6048], ["N", 0.8378, 0.499, 0.6021], ["N", 0.9954, 0.8344, 0.6014], ["N", 0.9974, 0.3321, 0.6044], ["Ga", 0.1659, 0.6669, 0.5587], ["Ga", 0.3332, 0.0009, 0.559], ["Ga", 0.167, 0.1663, 0.5604], ["Ga", 0.3327, 0.4968, 0.559], ["Ga", 0.5004, 0.8335, 0.5578], ["Ga", 0.4999, 0.3328, 0.5597], ["Ga", 0.6671, 0.6657, 0.5592], ["Ga", 0.835, 0.0021, 0.56], ["Ga", 0.6659, 0.1649, 0.5607], ["Ga", 0.8343, 0.5, 0.5595], ["Ga", 0.9989, 0.8339, 0.559], ["Ga", 0.9995, 0.3329, 0.5608], ["N", 0.0, 0.5, 0.5456], ["N", 0.1667, 0.8333, 0.5456], ["N", 0.0, 0.0, 0.5456], ["N", 0.1667, 0.3333, 0.5456], ["N", 0.3333, 0.6667, 0.5456], ["N", 0.3333, 0.1667, 0.5456], ["N", 0.5, 0.5, 0.5456], ["N", 0.6667, 0.8333, 0.5456], ["N", 0.5, 0.0, 0.5456], ["N", 0.6667, 0.3333, 0.5456], ["N", 0.8333, 0.6667, 0.5456], ["N", 0.8333, 0.1667, 0.5456], ["Ga", 0.0, 0.5, 0.5025], ["Ga", 0.1667, 0.8333, 0.5025], ["Ga", 0.0, 0.0, 0.5025], ["Ga", 0.1667, 0.3333, 0.5025], ["Ga", 0.3333, 0.6667, 0.5025], ["Ga", 0.3333, 0.1667, 0.5025], ["Ga", 0.5, 0.5, 0.5025], ["Ga", 0.6667, 0.8333, 0.5025], ["Ga", 0.5, 0.0, 0.5025], ["Ga", 0.6667, 0.3333, 0.5025], ["Ga", 0.8333, 0.6667, 0.5025], ["Ga", 0.8333, 0.1667, 0.5025], ["N", 0.1667, 0.6667, 0.4885], ["N", 0.3333, 1.0, 0.4885], ["N", 0.1667, 0.1667, 0.4885], ["N", 0.3333, 0.5, 0.4885], ["N", 0.5, 0.8333, 0.4885], ["N", 0.5, 0.3333, 0.4885], ["N", 0.6667, 0.6667, 0.4885], ["N", 0.8333, 1.0, 0.4885], ["N", 0.6667, 0.1667, 0.4885], ["N", 0.8333, 0.5, 0.4885], ["N", 0.0, 0.8333, 0.4885], ["N", 1.0, 0.3333, 0.4885], ["Ga", 0.1667, 0.6667, 0.4455], ["Ga", 0.3333, 1.0, 0.4455], ["Ga", 0.1667, 0.1667, 0.4455], ["Ga", 0.3333, 0.5, 0.4455], ["Ga", 0.5, 0.8333, 0.4455], ["Ga", 0.5, 0.3333, 0.4455], ["Ga", 0.6667, 0.6667, 0.4455], ["Ga", 0.8333, 1.0, 0.4455], ["Ga", 0.6667, 0.1667, 0.4455], ["Ga", 0.8333, 0.5, 0.4455], ["Ga", 0.0, 0.8333, 0.4455], ["Ga", 1.0, 0.3333, 0.4455], ["N", 0.0, 0.5, 0.4314], ["N", 0.1667, 0.8333, 0.4314], ["N", 0.0, 0.0, 0.4314], ["N", 0.1667, 0.3333, 0.4314], ["N", 0.3333, 0.6667, 0.4314], ["N", 0.3333, 0.1667, 0.4314], ["N", 0.5, 0.5, 0.4314], ["N", 0.6667, 0.8333, 0.4314], ["N", 0.5, 0.0, 0.4314], ["N", 0.6667, 0.3333, 0.4314], ["N", 0.8333, 0.6667, 0.4314], ["N", 0.8333, 0.1667, 0.4314], ["Ga", 0.0, 0.5, 0.3884], ["Ga", 0.1667, 0.8333, 0.3884], ["Ga", 0.0, 0.0, 0.3884], ["Ga", 0.1667, 0.3333, 0.3884], ["Ga", 0.3333, 0.6667, 0.3884], ["Ga", 0.3333, 0.1667, 0.3884], ["Ga", 0.5, 0.5, 0.3884], ["Ga", 0.6667, 0.8333, 0.3884], ["Ga", 0.5, 0.0, 0.3884], ["Ga", 0.6667, 0.3333, 0.3884], ["Ga", 0.8333, 0.6667, 0.3884], ["Ga", 0.8333, 0.1667, 0.3884], ["N", 0.1667, 0.6667, 0.3743], ["N", 0.3333, 1.0, 0.3743], ["N", 0.1667, 0.1667, 0.3743], ["N", 0.3333, 0.5, 0.3743], ["N", 0.5, 0.8333, 0.3743], ["N", 0.5, 0.3333, 0.3743], ["N", 0.6667, 0.6667, 0.3743], ["N", 0.8333, 1.0, 0.3743], ["N", 0.6667, 0.1667, 0.3743], ["N", 0.8333, 0.5, 0.3743], ["N", 0.0, 0.8333, 0.3743], ["N", 1.0, 0.3333, 0.3743], ["H", 0.3333, 1.0, 0.3519], ["H", 0.1667, 0.1667, 0.3519], ["H", 0.3333, 0.5, 0.3519], ["H", 0.5, 0.8333, 0.3519], ["H", 0.6667, 0.6667, 0.3519], ["H", 0.6667, 0.1667, 0.3519], ["H", 0.8333, 0.5, 0.3519], ["H", 0.0, 0.8333, 0.3519], ["H", 1.0, 0.3333, 0.3519], ["Ga", 0.0005, 0.5023, 0.001], ["Ga", 0.1694, 0.8405, 0.9985], ["Ga", 0.0051, 0.0037, 0.0029], ["Ga", 0.1653, 0.3346, 0.0018], ["Ga", 0.3354, 0.6697, 0.9986], ["Ga", 0.3354, 0.1728, 0.0002], ["Ga", 0.502, 0.5015, 0.001], ["Ga", 0.6639, 0.8331, 0.0001], ["Ga", 0.4995, 0.0003, 0.999], ["Ga", 0.6644, 0.3352, 0.0015], ["Ga", 0.8348, 0.6702, 0.001], ["Ga", 0.8362, 0.1721, 0.9994], ["N", 0.1684, 0.6716, 0.0126], ["N", 0.3357, 0.0046, 0.0133], ["N", 0.1699, 0.172, 0.0155], ["N", 0.334, 0.5029, 0.0135], ["N", 0.4997, 0.8354, 0.0143], ["N", 0.4993, 0.3348, 0.0155], ["N", 0.6681, 0.6701, 0.0144], ["N", 0.8333, 0.0023, 0.013], ["N", 0.667, 0.1676, 0.0131], ["N", 0.8341, 0.5019, 0.0143], ["N", 0.0016, 0.8339, 0.0146], ["N", 0.9997, 0.3362, 0.015], ["Ga", 0.1676, 0.6679, 0.0564], ["Ga", 0.3338, 0.0006, 0.0566], ["Ga", 0.1679, 0.1678, 0.0579], ["Ga", 0.3337, 0.501, 0.0569], ["Ga", 0.4998, 0.8336, 0.057], ["Ga", 0.4995, 0.3332, 0.0577], ["Ga", 0.667, 0.6673, 0.0573], ["Ga", 0.8329, 0.0003, 0.0568], ["Ga", 0.6665, 0.1663, 0.0567], ["Ga", 0.8335, 0.5002, 0.0573], ["Ga", 0.0006, 0.8329, 0.0574], ["Ga", 0.9997, 0.3334, 0.0576], ["N", 0.0, 0.5, 0.0712], ["N", 0.1667, 0.8333, 0.0712], ["N", 0.0, 0.0, 0.0712], ["N", 0.1667, 0.3333, 0.0712], ["N", 0.3333, 0.6667, 0.0712], ["N", 0.3333, 0.1667, 0.0712], ["N", 0.5, 0.5, 0.0712], ["N", 0.6667, 0.8333, 0.0712], ["N", 0.5, 0.0, 0.0712], ["N", 0.6667, 0.3333, 0.0712], ["N", 0.8333, 0.6667, 0.0712], ["N", 0.8333, 0.1667, 0.0712], ["Ga", 0.0, 0.5, 0.1142], ["Ga", 0.1667, 0.8333, 0.1142], ["Ga", 0.0, 0.0, 0.1142], ["Ga", 0.1667, 0.3333, 0.1142], ["Ga", 0.3333, 0.6667, 0.1142], ["Ga", 0.3333, 0.1667, 0.1142], ["Ga", 0.5, 0.5, 0.1142], ["Ga", 0.6667, 0.8333, 0.1142], ["Ga", 0.5, 0.0, 0.1142], ["Ga", 0.6667, 0.3333, 0.1142], ["Ga", 0.8333, 0.6667, 0.1142], ["Ga", 0.8333, 0.1667, 0.1142], ["N", 0.1667, 0.6667, 0.1282], ["N", 0.3333, 1.0, 0.1282], ["N", 0.1667, 0.1667, 0.1282], ["N", 0.3333, 0.5, 0.1282], ["N", 0.5, 0.8333, 0.1282], ["N", 0.5, 0.3333, 0.1282], ["N", 0.6667, 0.6667, 0.1282], ["N", 0.8333, 1.0, 0.1282], ["N", 0.6667, 0.1667, 0.1282], ["N", 0.8333, 0.5, 0.1282], ["N", 0.0, 0.8333, 0.1282], ["N", 1.0, 0.3333, 0.1282], ["Ga", 0.1667, 0.6667, 0.1713], ["Ga", 0.3333, 1.0, 0.1713], ["Ga", 0.1667, 0.1667, 0.1713], ["Ga", 0.3333, 0.5, 0.1713], ["Ga", 0.5, 0.8333, 0.1713], ["Ga", 0.5, 0.3333, 0.1713], ["Ga", 0.6667, 0.6667, 0.1713], ["Ga", 0.8333, 1.0, 0.1713], ["Ga", 0.6667, 0.1667, 0.1713], ["Ga", 0.8333, 0.5, 0.1713], ["Ga", 0.0, 0.8333, 0.1713], ["Ga", 1.0, 0.3333, 0.1713], ["N", 0.0, 0.5, 0.1853], ["N", 0.1667, 0.8333, 0.1853], ["N", 0.0, 0.0, 0.1853], ["N", 0.1667, 0.3333, 0.1853], ["N", 0.3333, 0.6667, 0.1853], ["N", 0.3333, 0.1667, 0.1853], ["N", 0.5, 0.5, 0.1853], ["N", 0.6667, 0.8333, 0.1853], ["N", 0.5, 0.0, 0.1853], ["N", 0.6667, 0.3333, 0.1853], ["N", 0.8333, 0.6667, 0.1853], ["N", 0.8333, 0.1667, 0.1853], ["Ga", 0.0, 0.5, 0.2283], ["Ga", 0.1667, 0.8333, 0.2283], ["Ga", 0.0, 0.0, 0.2283], ["Ga", 0.1667, 0.3333, 0.2283], ["Ga", 0.3333, 0.6667, 0.2283], ["Ga", 0.3333, 0.1667, 0.2283], ["Ga", 0.5, 0.5, 0.2283], ["Ga", 0.6667, 0.8333, 0.2283], ["Ga", 0.5, 0.0, 0.2283], ["Ga", 0.6667, 0.3333, 0.2283], ["Ga", 0.8333, 0.6667, 0.2283], ["Ga", 0.8333, 0.1667, 0.2283], ["N", 0.1667, 0.6667, 0.2424], ["N", 0.3333, 1.0, 0.2424], ["N", 0.1667, 0.1667, 0.2424], ["N", 0.3333, 0.5, 0.2424], ["N", 0.5, 0.8333, 0.2424], ["N", 0.5, 0.3333, 0.2424], ["N", 0.6667, 0.6667, 0.2424], ["N", 0.8333, 1.0, 0.2424], ["N", 0.6667, 0.1667, 0.2424], ["N", 0.8333, 0.5, 0.2424], ["N", 0.0, 0.8333, 0.2424], ["N", 1.0, 0.3333, 0.2424], ["H", 0.3333, 1.0, 0.2648], ["H", 0.1667, 0.1667, 0.2648], ["H", 0.3333, 0.5, 0.2648], ["H", 0.5, 0.8333, 0.2648], ["H", 0.6667, 0.6667, 0.2648], ["H", 0.6667, 0.1667, 0.2648], ["H", 0.8333, 0.5, 0.2648], ["H", 0.0, 0.8333, 0.2648], ["H", 1.0, 0.3333, 0.2648], ["O", 0.3149, 0.9525, 0.8457], ["La", 0.0907, 0.7161, 0.8358], ["La", 0.8603, 0.9987, 0.9319], ["O", 0.5049, 0.9894, 0.9578], ["O", 0.3762, 0.6254, 0.7646], ["O", 0.834, 0.9531, 0.7526], ["O", 0.636, 0.6809, 0.7927], ["O", 0.9463, 0.4586, 0.8498], ["Ti", 0.9187, 0.1559, 0.7559], ["Ti", 0.0246, 0.3656, 0.9388], ["O", 0.7971, 0.9192, 0.8202], ["O", 0.3656, 0.484, 0.8749], ["O", 0.4105, 0.9043, 0.6538], ["O", 0.8596, 0.6703, 0.6562], ["Ti", 0.9554, 0.311, 0.8646], ["Ti", 0.1829, 0.0338, 0.9389], ["O", 0.9042, 0.2739, 0.9052], ["La", 0.0471, 0.3849, 0.6925], ["O", 0.1631, 0.4725, 0.9101], ["O", 0.5184, 0.5289, 0.6578], ["O", 0.2004, 0.1169, 0.853], ["La", 0.6059, 0.8787, 0.7785], ["O", 0.17, 0.8664, 0.9579], ["O", 0.6225, 0.7179, 0.8572], ["La", 0.2179, 0.1859, 0.6919], ["O", 0.8575, 0.1957, 0.9584], ["O", 0.8303, 0.6584, 0.9597], ["O", 0.563, 0.1468, 0.8744], ["O", 0.6461, 0.8272, 0.6539], ["O", 0.0038, 0.4946, 0.9592], ["La", 0.6473, 0.9476, 0.8613], ["O", 0.11, 0.3134, 0.8472], ["Ti", 0.988, 0.8343, 0.6797], ["O", 0.5955, 0.5485, 0.9087], ["O", 0.944, 0.3528, 0.7437], ["O", 0.8011, 0.1877, 0.8468], ["O", 0.4292, 0.7559, 0.8993], ["La", 0.3349, 0.3908, 0.9277], ["O", 0.9974, 0.9842, 0.6599], ["O", 0.5697, 0.5335, 0.7342], ["O", 0.0326, 0.0156, 0.9632], ["O", 0.3217, 0.1815, 0.9593], ["La", 0.7857, 0.9788, 0.6957], ["La", 0.6639, 0.1975, 0.9245], ["O", 0.7043, 0.5507, 0.8442], ["La", 0.6861, 0.5017, 0.6895], ["O", 0.9344, 0.6122, 0.7362], ["La", 0.1983, 0.8127, 0.7469], ["Ti", 0.0453, 0.9936, 0.8806], ["O", 0.0606, 0.2108, 0.7806], ["O", 0.7717, 0.4183, 0.7832], ["O", 0.7623, 0.1269, 0.7761], ["Ti", 0.4232, 0.5632, 0.7324], ["Ti", 0.4979, 0.6768, 0.6693], ["O", 0.1207, 0.9228, 0.7096], ["La", 0.6927, 0.3347, 0.8363], ["La", 0.5664, 0.13, 0.6774], ["O", 0.4568, 0.3153, 0.8658], ["Ti", 0.9332, 0.4918, 0.7635], ["O", 0.2608, 0.6266, 0.8407], ["La", 0.2112, 0.4726, 0.8008], ["La", 0.0431, 0.0106, 0.8087], ["O", 0.1484, 0.3369, 0.9607], ["Ti", 0.6873, 0.5092, 0.9412], ["Ti", 0.5646, 0.5412, 0.8704], ["O", 0.1554, 0.6951, 0.8847], ["O", 0.8152, 0.1623, 0.661], ["O", 0.5114, 0.9219, 0.8182], ["O", 0.2223, 0.6997, 0.7043], ["O", 0.2761, 0.4228, 0.7141], ["O", 0.339, 0.3696, 0.8159], ["O", 0.6516, 0.0624, 0.7167], ["O", 0.9958, 0.8579, 0.8517], ["O", 0.5162, 0.4926, 0.961], ["Ti", 0.2725, 0.6223, 0.8813], ["O", 0.356, 0.1683, 0.6581], ["O", 0.6849, 0.351, 0.6556], ["Ti", 0.5035, 0.8378, 0.9389], ["O", 0.1483, 0.1523, 0.9116], ["O", 0.4279, 0.9546, 0.7654], ["O", 0.7852, 0.4727, 0.9142], ["O", 0.9048, 0.7582, 0.7993], ["Ti", 0.7498, 0.7326, 0.8237], ["Ti", 0.2855, 0.3146, 0.8514], ["O", 0.0101, 0.8818, 0.9131], ["O", 0.093, 0.6043, 0.7842], ["O", 0.0632, 0.5489, 0.6565], ["O", 0.6526, 0.8351, 0.9588], ["O", 0.5019, 0.1748, 0.8047], ["O", 0.3603, 0.6897, 0.9583], ["O", 0.5168, 0.7232, 0.7075], ["O", 0.8964, 0.0144, 0.8798], ["O", 0.153, 0.3047, 0.6588], ["O", 0.1998, 0.9171, 0.7934], ["La", 0.6161, 0.1985, 0.755], ["O", 0.6494, 0.3423, 0.9611], ["Ti", 0.3797, 0.1043, 0.8708], ["Ti", 0.2308, 0.7324, 0.6669], ["Ti", 0.394, 0.9901, 0.8067], ["O", 0.6546, 0.9845, 0.9128], ["O", 0.9919, 0.1678, 0.7151], ["O", 0.3325, 0.6386, 0.6525], ["O", 0.3072, 0.0393, 0.9056], ["La", 0.7924, 0.71, 0.7538], ["La", 0.0241, 0.6796, 0.9251], ["O", 0.1372, 0.8249, 0.655], ["O", 0.8296, 0.7755, 0.7029], ["O", 0.5657, 0.278, 0.7125]]}, "structure_after_r2scan": {"lattice_angstrom": [[9.567, 5.524, 0.0], [-9.567, 5.524, 0.0], [0.0, 0.0, 45.495]], "sites_fractional": [["Ga", 0.0056, 0.5033, 0.6181], ["Ga", 0.1623, 0.8361, 0.6144], ["Ga", 0.0003, 0.9987, 0.6177], ["Ga", 0.1635, 0.3259, 0.6189], ["Ga", 0.3341, 0.6582, 0.612], ["Ga", 0.3366, 0.165, 0.6179], ["Ga", 0.5022, 0.4966, 0.6163], ["Ga", 0.669, 0.8317, 0.6139], ["Ga", 0.4807, 0.9761, 0.6155], ["Ga", 0.6703, 0.3334, 0.6162], ["Ga", 0.8369, 0.6632, 0.6166], ["Ga", 0.8285, 0.164, 0.6204], ["N", 0.1707, 0.6699, 0.6019], ["N", 0.3293, 0.9984, 0.6012], ["N", 0.1672, 0.1626, 0.6035], ["N", 0.3317, 0.4891, 0.6022], ["N", 0.5004, 0.825, 0.6002], ["N", 0.5023, 0.3325, 0.6027], ["N", 0.6691, 0.6633, 0.6024], ["N", 0.8356, 0.0017, 0.6036], ["N", 0.6559, 0.1543, 0.6046], ["N", 0.8388, 0.4985, 0.6022], ["N", 0.996, 0.8334, 0.6017], ["N", 0.9977, 0.331, 0.6045], ["Ga", 0.1663, 0.667, 0.5591], ["Ga", 0.333, 0.0006, 0.5591], ["Ga", 0.1669, 0.1662, 0.5605], ["Ga", 0.3328, 0.4969, 0.5594], ["Ga", 0.5004, 0.8332, 0.5582], ["Ga", 0.5, 0.333, 0.5599], ["Ga", 0.6672, 0.6658, 0.5595], ["Ga", 0.8348, 0.0017, 0.5602], ["Ga", 0.6656, 0.1648, 0.5608], ["Ga", 0.8345, 0.5, 0.5597], ["Ga", 0.999, 0.8338, 0.5593], ["Ga", 0.9996, 0.3329, 0.561], ["N", 0.0, 0.5, 0.5456], ["N", 0.1667, 0.8333, 0.5456], ["N", 0.0, 0.0, 0.5456], ["N", 0.1667, 0.3333, 0.5456], ["N", 0.3333, 0.6667, 0.5456], ["N", 0.3333, 0.1667, 0.5456], ["N", 0.5, 0.5, 0.5456], ["N", 0.6667, 0.8333, 0.5456], ["N", 0.5, 0.0, 0.5456], ["N", 0.6667, 0.3333, 0.5456], ["N", 0.8333, 0.6667, 0.5456], ["N", 0.8333, 0.1667, 0.5456], ["Ga", 0.0, 0.5, 0.5025], ["Ga", 0.1667, 0.8333, 0.5025], ["Ga", 0.0, 0.0, 0.5025], ["Ga", 0.1667, 0.3333, 0.5025], ["Ga", 0.3333, 0.6667, 0.5025], ["Ga", 0.3333, 0.1667, 0.5025], ["Ga", 0.5, 0.5, 0.5025], ["Ga", 0.6667, 0.8333, 0.5025], ["Ga", 0.5, 0.0, 0.5025], ["Ga", 0.6667, 0.3333, 0.5025], ["Ga", 0.8333, 0.6667, 0.5025], ["Ga", 0.8333, 0.1667, 0.5025], ["N", 0.1667, 0.6667, 0.4885], ["N", 0.3333, 1.0, 0.4885], ["N", 0.1667, 0.1667, 0.4885], ["N", 0.3333, 0.5, 0.4885], ["N", 0.5, 0.8333, 0.4885], ["N", 0.5, 0.3333, 0.4885], ["N", 0.6667, 0.6667, 0.4885], ["N", 0.8333, 1.0, 0.4885], ["N", 0.6667, 0.1667, 0.4885], ["N", 0.8333, 0.5, 0.4885], ["N", 0.0, 0.8333, 0.4885], ["N", 1.0, 0.3333, 0.4885], ["Ga", 0.1667, 0.6667, 0.4455], ["Ga", 0.3333, 1.0, 0.4455], ["Ga", 0.1667, 0.1667, 0.4455], ["Ga", 0.3333, 0.5, 0.4455], ["Ga", 0.5, 0.8333, 0.4455], ["Ga", 0.5, 0.3333, 0.4455], ["Ga", 0.6667, 0.6667, 0.4455], ["Ga", 0.8333, 1.0, 0.4455], ["Ga", 0.6667, 0.1667, 0.4455], ["Ga", 0.8333, 0.5, 0.4455], ["Ga", 0.0, 0.8333, 0.4455], ["Ga", 1.0, 0.3333, 0.4455], ["N", 0.0, 0.5, 0.4314], ["N", 0.1667, 0.8333, 0.4314], ["N", 0.0, 0.0, 0.4314], ["N", 0.1667, 0.3333, 0.4314], ["N", 0.3333, 0.6667, 0.4314], ["N", 0.3333, 0.1667, 0.4314], ["N", 0.5, 0.5, 0.4314], ["N", 0.6667, 0.8333, 0.4314], ["N", 0.5, 0.0, 0.4314], ["N", 0.6667, 0.3333, 0.4314], ["N", 0.8333, 0.6667, 0.4314], ["N", 0.8333, 0.1667, 0.4314], ["Ga", 0.0, 0.5, 0.3884], ["Ga", 0.1667, 0.8333, 0.3884], ["Ga", 0.0, 0.0, 0.3884], ["Ga", 0.1667, 0.3333, 0.3884], ["Ga", 0.3333, 0.6667, 0.3884], ["Ga", 0.3333, 0.1667, 0.3884], ["Ga", 0.5, 0.5, 0.3884], ["Ga", 0.6667, 0.8333, 0.3884], ["Ga", 0.5, 0.0, 0.3884], ["Ga", 0.6667, 0.3333, 0.3884], ["Ga", 0.8333, 0.6667, 0.3884], ["Ga", 0.8333, 0.1667, 0.3884], ["N", 0.1667, 0.6667, 0.3743], ["N", 0.3333, 1.0, 0.3743], ["N", 0.1667, 0.1667, 0.3743], ["N", 0.3333, 0.5, 0.3743], ["N", 0.5, 0.8333, 0.3743], ["N", 0.5, 0.3333, 0.3743], ["N", 0.6667, 0.6667, 0.3743], ["N", 0.8333, 1.0, 0.3743], ["N", 0.6667, 0.1667, 0.3743], ["N", 0.8333, 0.5, 0.3743], ["N", 0.0, 0.8333, 0.3743], ["N", 1.0, 0.3333, 0.3743], ["H", 0.3333, 1.0, 0.3519], ["H", 0.1667, 0.1667, 0.3519], ["H", 0.3333, 0.5, 0.3519], ["H", 0.5, 0.8333, 0.3519], ["H", 0.6667, 0.6667, 0.3519], ["H", 0.6667, 0.1667, 0.3519], ["H", 0.8333, 0.5, 0.3519], ["H", 0.0, 0.8333, 0.3519], ["H", 1.0, 0.3333, 0.3519], ["Ga", 0.0003, 0.5033, 0.001], ["Ga", 0.1684, 0.8406, 0.9982], ["Ga", 0.0039, 0.0036, 0.0027], ["Ga", 0.1644, 0.3349, 0.0017], ["Ga", 0.3356, 0.6704, 0.9986], ["Ga", 0.3345, 0.1731, 0.9999], ["Ga", 0.5009, 0.5016, 0.0007], ["Ga", 0.664, 0.834, 0.9996], ["Ga", 0.499, 0.0004, 0.9989], ["Ga", 0.6634, 0.335, 0.0013], ["Ga", 0.8335, 0.6698, 0.0008], ["Ga", 0.8353, 0.1732, 0.9996], ["N", 0.1686, 0.6724, 0.0127], ["N", 0.335, 0.0049, 0.0132], ["N", 0.1691, 0.1722, 0.0155], ["N", 0.3333, 0.5031, 0.0137], ["N", 0.5001, 0.8361, 0.0144], ["N", 0.4987, 0.3351, 0.0154], ["N", 0.6673, 0.6704, 0.0142], ["N", 0.8329, 0.0032, 0.0132], ["N", 0.666, 0.1679, 0.0134], ["N", 0.8331, 0.5018, 0.0143], ["N", 0.0005, 0.8338, 0.0146], ["N", 0.9995, 0.3373, 0.0151], ["Ga", 0.1676, 0.6682, 0.0562], ["Ga", 0.3337, 0.0006, 0.0564], ["Ga", 0.1678, 0.1679, 0.0577], ["Ga", 0.3336, 0.5009, 0.0567], ["Ga", 0.5, 0.8338, 0.0568], ["Ga", 0.4993, 0.3332, 0.0575], ["Ga", 0.6668, 0.6674, 0.057], ["Ga", 0.8326, 0.0003, 0.0566], ["Ga", 0.6663, 0.1663, 0.0566], ["Ga", 0.8333, 0.5002, 0.0572], ["Ga", 0.0004, 0.8328, 0.0572], ["Ga", 0.9997, 0.3336, 0.0575], ["N", 0.0, 0.5, 0.0712], ["N", 0.1667, 0.8333, 0.0712], ["N", 0.0, 0.0, 0.0712], ["N", 0.1667, 0.3333, 0.0712], ["N", 0.3333, 0.6667, 0.0712], ["N", 0.3333, 0.1667, 0.0712], ["N", 0.5, 0.5, 0.0712], ["N", 0.6667, 0.8333, 0.0712], ["N", 0.5, 0.0, 0.0712], ["N", 0.6667, 0.3333, 0.0712], ["N", 0.8333, 0.6667, 0.0712], ["N", 0.8333, 0.1667, 0.0712], ["Ga", 0.0, 0.5, 0.1142], ["Ga", 0.1667, 0.8333, 0.1142], ["Ga", 0.0, 0.0, 0.1142], ["Ga", 0.1667, 0.3333, 0.1142], ["Ga", 0.3333, 0.6667, 0.1142], ["Ga", 0.3333, 0.1667, 0.1142], ["Ga", 0.5, 0.5, 0.1142], ["Ga", 0.6667, 0.8333, 0.1142], ["Ga", 0.5, 0.0, 0.1142], ["Ga", 0.6667, 0.3333, 0.1142], ["Ga", 0.8333, 0.6667, 0.1142], ["Ga", 0.8333, 0.1667, 0.1142], ["N", 0.1667, 0.6667, 0.1282], ["N", 0.3333, 1.0, 0.1282], ["N", 0.1667, 0.1667, 0.1282], ["N", 0.3333, 0.5, 0.1282], ["N", 0.5, 0.8333, 0.1282], ["N", 0.5, 0.3333, 0.1282], ["N", 0.6667, 0.6667, 0.1282], ["N", 0.8333, 1.0, 0.1282], ["N", 0.6667, 0.1667, 0.1282], ["N", 0.8333, 0.5, 0.1282], ["N", 0.0, 0.8333, 0.1282], ["N", 1.0, 0.3333, 0.1282], ["Ga", 0.1667, 0.6667, 0.1713], ["Ga", 0.3333, 1.0, 0.1713], ["Ga", 0.1667, 0.1667, 0.1713], ["Ga", 0.3333, 0.5, 0.1713], ["Ga", 0.5, 0.8333, 0.1713], ["Ga", 0.5, 0.3333, 0.1713], ["Ga", 0.6667, 0.6667, 0.1713], ["Ga", 0.8333, 1.0, 0.1713], ["Ga", 0.6667, 0.1667, 0.1713], ["Ga", 0.8333, 0.5, 0.1713], ["Ga", 0.0, 0.8333, 0.1713], ["Ga", 1.0, 0.3333, 0.1713], ["N", 0.0, 0.5, 0.1853], ["N", 0.1667, 0.8333, 0.1853], ["N", 0.0, 0.0, 0.1853], ["N", 0.1667, 0.3333, 0.1853], ["N", 0.3333, 0.6667, 0.1853], ["N", 0.3333, 0.1667, 0.1853], ["N", 0.5, 0.5, 0.1853], ["N", 0.6667, 0.8333, 0.1853], ["N", 0.5, 0.0, 0.1853], ["N", 0.6667, 0.3333, 0.1853], ["N", 0.8333, 0.6667, 0.1853], ["N", 0.8333, 0.1667, 0.1853], ["Ga", 0.0, 0.5, 0.2283], ["Ga", 0.1667, 0.8333, 0.2283], ["Ga", 0.0, 0.0, 0.2283], ["Ga", 0.1667, 0.3333, 0.2283], ["Ga", 0.3333, 0.6667, 0.2283], ["Ga", 0.3333, 0.1667, 0.2283], ["Ga", 0.5, 0.5, 0.2283], ["Ga", 0.6667, 0.8333, 0.2283], ["Ga", 0.5, 0.0, 0.2283], ["Ga", 0.6667, 0.3333, 0.2283], ["Ga", 0.8333, 0.6667, 0.2283], ["Ga", 0.8333, 0.1667, 0.2283], ["N", 0.1667, 0.6667, 0.2424], ["N", 0.3333, 1.0, 0.2424], ["N", 0.1667, 0.1667, 0.2424], ["N", 0.3333, 0.5, 0.2424], ["N", 0.5, 0.8333, 0.2424], ["N", 0.5, 0.3333, 0.2424], ["N", 0.6667, 0.6667, 0.2424], ["N", 0.8333, 1.0, 0.2424], ["N", 0.6667, 0.1667, 0.2424], ["N", 0.8333, 0.5, 0.2424], ["N", 0.0, 0.8333, 0.2424], ["N", 1.0, 0.3333, 0.2424], ["H", 0.3333, 1.0, 0.2648], ["H", 0.1667, 0.1667, 0.2648], ["H", 0.3333, 0.5, 0.2648], ["H", 0.5, 0.8333, 0.2648], ["H", 0.6667, 0.6667, 0.2648], ["H", 0.6667, 0.1667, 0.2648], ["H", 0.8333, 0.5, 0.2648], ["H", 0.0, 0.8333, 0.2648], ["H", 1.0, 0.3333, 0.2648], ["O", 0.3095, 0.9498, 0.8455], ["La", 0.0831, 0.7115, 0.8352], ["La", 0.8638, 0.0115, 0.9312], ["O", 0.5051, 0.9899, 0.958], ["O", 0.3721, 0.6157, 0.765], ["O", 0.8371, 0.9537, 0.753], ["O", 0.6319, 0.6778, 0.7913], ["O", 0.9389, 0.4548, 0.8498], ["Ti", 0.9184, 0.1551, 0.7557], ["Ti", 0.0227, 0.3696, 0.9389], ["O", 0.7884, 0.9121, 0.8202], ["O", 0.3573, 0.4786, 0.8753], ["O", 0.4095, 0.9022, 0.6536], ["O", 0.8604, 0.6668, 0.6565], ["Ti", 0.9487, 0.3077, 0.8645], ["Ti", 0.1784, 0.0328, 0.9388], ["O", 0.9023, 0.2711, 0.9056], ["La", 0.0642, 0.3919, 0.6938], ["O", 0.1596, 0.4756, 0.9105], ["O", 0.5206, 0.5241, 0.6582], ["O", 0.1928, 0.1142, 0.8526], ["La", 0.6036, 0.8777, 0.7781], ["O", 0.1656, 0.8654, 0.958], ["O", 0.6114, 0.7095, 0.8563], ["La", 0.2197, 0.1794, 0.6918], ["O", 0.8543, 0.2, 0.9589], ["O", 0.8252, 0.654, 0.9599], ["O", 0.558, 0.1488, 0.8747], ["O", 0.6434, 0.8212, 0.6545], ["O", 0.0036, 0.4998, 0.9596], ["La", 0.6414, 0.9403, 0.8611], ["O", 0.1027, 0.3108, 0.8468], ["Ti", 0.9859, 0.8308, 0.6796], ["O", 0.5856, 0.5353, 0.9081], ["O", 0.9567, 0.3562, 0.7443], ["O", 0.7933, 0.1833, 0.8474], ["O", 0.4254, 0.754, 0.8994], ["La", 0.3301, 0.3901, 0.9272], ["O", 0.9976, 0.9824, 0.6599], ["O", 0.5755, 0.527, 0.7358], ["O", 0.0285, 0.0158, 0.9633], ["O", 0.3178, 0.1803, 0.9594], ["La", 0.7894, 0.981, 0.6954], ["La", 0.6602, 0.1964, 0.9238], ["O", 0.6967, 0.5444, 0.8439], ["La", 0.6882, 0.4971, 0.6905], ["O", 0.9173, 0.5967, 0.7338], ["La", 0.1946, 0.8092, 0.7473], ["Ti", 0.0399, 0.9898, 0.8804], ["O", 0.0555, 0.2067, 0.7816], ["O", 0.7688, 0.4067, 0.7832], ["O", 0.7601, 0.1262, 0.7749], ["Ti", 0.4282, 0.5554, 0.734], ["Ti", 0.4988, 0.6701, 0.6707], ["O", 0.1182, 0.92, 0.7101], ["La", 0.6871, 0.3297, 0.8356], ["La", 0.5676, 0.1269, 0.677], ["O", 0.4481, 0.3112, 0.8651], ["Ti", 0.9272, 0.4868, 0.7624], ["O", 0.2527, 0.6223, 0.8403], ["La", 0.1988, 0.4659, 0.8003], ["La", 0.0342, 0.0054, 0.8088], ["O", 0.1454, 0.3393, 0.9609], ["Ti", 0.682, 0.5051, 0.9412], ["Ti", 0.5557, 0.5332, 0.8697], ["O", 0.1511, 0.6947, 0.8845], ["O", 0.8088, 0.1546, 0.6604], ["O", 0.5062, 0.9183, 0.8178], ["O", 0.2223, 0.6955, 0.7044], ["O", 0.2864, 0.4187, 0.7136], ["O", 0.3339, 0.3726, 0.8157], ["O", 0.6519, 0.0615, 0.7166], ["O", 0.9903, 0.8535, 0.8521], ["O", 0.5123, 0.492, 0.961], ["Ti", 0.2673, 0.6224, 0.8811], ["O", 0.3541, 0.1619, 0.6576], ["O", 0.6877, 0.3502, 0.6559], ["Ti", 0.5042, 0.839, 0.9386], ["O", 0.1422, 0.1513, 0.9121], ["O", 0.4225, 0.9505, 0.7651], ["O", 0.7853, 0.4729, 0.9147], ["O", 0.8981, 0.7515, 0.7998], ["Ti", 0.7399, 0.7243, 0.8231], ["Ti", 0.2776, 0.3124, 0.8508], ["O", 0.0059, 0.8816, 0.9134], ["O", 0.085, 0.6047, 0.7832], ["O", 0.0649, 0.5462, 0.657], ["O", 0.6554, 0.8398, 0.9586], ["O", 0.4947, 0.1697, 0.8043], ["O", 0.3629, 0.6906, 0.9587], ["O", 0.521, 0.7156, 0.7091], ["O", 0.8917, 0.0119, 0.8795], ["O", 0.155, 0.3025, 0.6589], ["O", 0.1935, 0.913, 0.7931], ["La", 0.6055, 0.1926, 0.7549], ["O", 0.6448, 0.3393, 0.9612], ["Ti", 0.3738, 0.1022, 0.8704], ["Ti", 0.2309, 0.7298, 0.6671], ["Ti", 0.3877, 0.9853, 0.8066], ["O", 0.6511, 0.9844, 0.9125], ["O", 0.9961, 0.1684, 0.7151], ["O", 0.3351, 0.6363, 0.6535], ["O", 0.3018, 0.0392, 0.9054], ["La", 0.7953, 0.7133, 0.7535], ["La", 0.0181, 0.679, 0.9246], ["O", 0.1377, 0.8234, 0.6553], ["O", 0.8287, 0.7778, 0.7024], ["O", 0.5525, 0.2673, 0.7118]]}, "definitions": "The barrier for holes is the channel's valence edge less the insulator's, and that for electrons is the insulator's conduction edge less the channel's. By our own rule, the glass's valence edge passes over one filled level for every 20 anions, which in oxides usually puts it 0.2 to 0.7 eV under the highest, and with nitrogen can put it further. Its conduction edge passes over up to as many empty levels that are spread over fewer than ten atoms.", "run_times": ["r²SCAN and HSE06 on the channel's crystal (4 atoms): 11 s on 16 vCPUs (Intel Xeon).", "melt, quench and vibrations of the glass with PET-MAD, 6 runs (99 atoms): 1,944 to 2,293 s each on 4 vCPUs (AMD EPYC).", "r²SCAN relaxation of the glass in the DFT code, 6 runs (99 atoms): 175 to 718 s each on 16 vCPUs (AMD EPYC, Intel Xeon).", "levels of the glass in the DFT code, once with HSE06 and twice with dielectric-dependent PBE0, 6 runs (99 atoms): 275 to 429 s each on 16 vCPUs (AMD EPYC, Intel Xeon).", "melt and quench of the insulator on the channel with PET-MAD, 10 runs (276 atoms): 981 to 1,899 s each on 16 vCPUs (AMD EPYC).", "r²SCAN relaxation of the stack in the DFT code, 10 runs (366 atoms): 310 to 1,060 s each on 16 vCPUs (AMD EPYC, Intel Xeon)."]}